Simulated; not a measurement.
{"film": "amorphous In–Ga–Zn oxide (In:Ga:Zn = 4:2:3)", "defect": "one added H", "method": "Plane-wave PAW DFT in VASP 6.6.1, with the potentials In_d, Ga_d_GW, Zn, O and H, at 450 eV, in a periodic amorphous cell of about 72 metal atoms, made self-consistent at the one k-point (¼, ¼, ¼). Each run begins with a rough one in PBEsol, which in a charged cell gives a BRMIX warning, as it starts from neutral atoms. Every run is a single point at a structure that r²SCAN relaxed in our DFT code, in a cell that a learned potential had quenched. A defect's structure is a minimum from a search about one site. It needn't be the lowest there, nor its charge the stable one. The cell has one defect for about 100 O, and a uniform background cancels any charge. Its O are matched to the perfect film's by the least movement, which also names any vacant site, and a distance from the defect is from the nearest of that site and its H. r²SCAN and LAK are meta-GGAs, and HSE06 is a screened hybrid. A quadrupole coupling, as NMR sees it, is C_Q = eQV_zz/h, where V_zz is the largest principal value in size of the electric field gradient at the nucleus, with the atoms at rest and no spin. η is that tensor's asymmetry, from 0 to 1, and near 1 the sign of C_Q means little. Q is 2.85783 for ²H, −25.58 for ¹⁷O, 772 for ¹¹⁵In, 107 for ⁷¹Ga and 122 for ⁶⁷Zn, in mb (Pyykkö, Mol. Phys. 116, 1328, 2018), the last good to 8%. The cores are frozen, so their polarisation is left out. The atoms described are any H, any hydroxyl's O, the nearest metal to any H on metal and, where electrons are trapped, the nearby metal or pair of metals whose spheres gain most s electrons in r²SCAN. Beside an H, those must also match the metals that hold the electrons in our DFT code. If that leaves no O or no metal, the most changed one is added, which is that within 4 Å whose 1s level the defect moves most, up or down. In, Ga and Zn count as bonded to O within 2.65, 2.35 and 2.5 Å, and to H within 2.45, 2.2 and 2.25, and H to O within 1.3.", "film's_making": "The film is modelled by 6 cubic, periodic and stoichiometric cells of 168 atoms, with no surface and no hydrogen of their own. A learned potential cooled each from a melt, at 10 K/ps from 1,900 to 700 K, at no pressure. 2 more of this film's cells were dropped for beginning to crystallise. r²SCAN relaxed the cells to zero pressure, though a cube keeps a shear stress of about 1 GPa, and aged them: it put a vacancy (neutral, and +2) or a proton at each O, or a hydride beside each metal atom, relaxed, undid that and relaxed again, and kept any form that was over 0.04 eV lower with no O–O or metal–metal bond. A wider search can still find lower ones. A sputtered or ALD film isn't made so, and its structure may differ.", "known_errors": "Against PySCF's r²SCAN with all electrons in 11 small molecules, the gradients at In, Ga and Zn were on average 10 to 12% too small with the usual potentials, and 2 to 4% with semicore ones, which free the next s and p shells. With either they were about 4% too small at O, and 3% too large at H. In four cells of amorphous InGaZnO₄, semicore potentials raised In's by 10%, Ga's by 9% and Zn's by 4%. No value here is corrected for that. In five defects' cells with the usual potentials, a cutoff of 600 eV or four k-points moved an element's in r²SCAN by under 1% on average. No larger cell was tried, and no second code has repeated a film.", "lab_check": "Against seven measured couplings of Zn, Ga and O in crystalline oxides and hydroxides, r²SCAN's median miss was 20%, which misses our bar of 15%, LAK's 20% and HSE06's 18%. r²SCAN's were 20 to 26% too small at three Ga, 43% at the one Zn, and up to 17% too large at three O. With semicore potentials, which we tried afterwards, its median miss was 18%. We found none at In or H, or in a film.", "series": "Quadrupole couplings: added H atoms in amorphous In–Ga–Zn oxide (In:Ga:Zn = 4:2:3)", "cell": {"name": "cell 2, site 78", "atoms_with_no_defect": "In32 Ga16 Zn24 O96", "side_Å": 12.93, "film's_density_g/cm³": 6.04}, "charge": "−1", "hydrogen_is": "H on metal", "atoms_within_4_Å_of_the_defect_or_described_below,_by_their_numbers_in_this_cell,_xyz_in_Å": "H 168: 0.00 0.00 0.00; Ga 45: -1.28 -1.18 0.51; In 0: 0.95 1.46 0.58; O 130: -2.22 0.08 -0.63; O 108: 0.19 -2.36 0.36; O 82: 1.90 -0.32 -1.54; Zn 48: 0.30 -0.97 -2.32; O 132: 1.69 -0.19 1.94; O 148: -1.51 -0.39 2.18; In 7: 2.24 -1.60 0.29; O 164: -0.87 2.37 1.15; O 147: 0.58 2.41 -1.26; Ga 35: -2.04 1.94 -0.27; Zn 49: 0.16 -0.37 3.20; O 95: -1.31 -1.89 -2.56; In 10: 1.82 1.56 -2.72; O 145: 0.04 0.65 -3.62; O 98: -3.00 -2.05 0.59; O 75: 2.69 2.33 1.35; O 162: -1.99 2.69 -1.96; Zn 65: -1.72 1.37 -3.32", "about_this_form": ["This form came from a search for H on metal, which usually isn't the lowest at this charge: in r²SCAN a hydroxyl beside a metal–metal bond is often lower."], "nuclei": [{"nucleus": "²H of atom 168", "is": "an H on metal", "neighbours_(and_how_many_O_each_metal_has)": "Ga at 1.81 Å (4 O), In at 1.84 Å (4 O); nearest O at 2.31 and 2.39 Å", "C_Q_MHz": {"r²SCAN": 0.064, "LAK": 0.066, "HSE06": 0.067}, "η": {"r²SCAN": 0.13, "LAK": 0.13, "HSE06": 0.14}}, {"nucleus": "¹⁷O of atom 98", "is": "the most changed O within 4 Å", "neighbours_(and_how_many_O_each_metal_has)": "Ga at 1.83 Å (4 O), Ga at 1.93 Å (4 O), In at 2.20 Å (5 O)", "from_the_defect_Å": 3.68, "in_the_perfect_film": "Ga at 1.86 Å (4 O), Ga at 1.87 Å (4 O), In at 2.15 Å (5 O)", "moved_from_there_Å": 0.13, "in_the_perfect_film_in_r²SCAN": {"C_Q_MHz": 5.38, "η": 0.47}, "C_Q_MHz": {"r²SCAN": 5.15, "LAK": 4.79, "HSE06": 5.36}, "η": {"r²SCAN": 0.41, "LAK": 0.39, "HSE06": 0.43}}, {"nucleus": "⁷¹Ga of atom 45", "is": "the nearest metal to an H on metal", "neighbours": "O at 1.87, 1.89, 1.93 and 1.94 Å; H at 1.81 Å; nearest metal In at 3.02 Å", "from_the_defect_Å": 1.81, "in_the_perfect_film": "O at 1.83, 1.83, 1.87 and 1.89 Å; nearest metal Zn at 2.95 Å", "moved_from_there_Å": 0.29, "in_the_perfect_film_in_r²SCAN": {"C_Q_MHz": -15.4, "η": 0.55}, "C_Q_MHz": {"r²SCAN": -12.1, "LAK": -12.1, "HSE06": -12.7}, "η": {"r²SCAN": 0.39, "LAK": 0.39, "HSE06": 0.34}}], "other_atoms_within_4_Å": {"columns": "the atom (and its neighbours), its distance from the defect in Å, C_Q in MHz in the perfect film in r²SCAN, the same here in r²SCAN, LAK and HSE06, and η here in r²SCAN", "rows": ["In 0 (4 O and 1 H, was 5 O) 1.84 -172 269 267 281 0.59", "O 130 (InGa2Zn) 2.31 -3.37 -2.25 -2.21 -2.31 0.39", "O 108 (In2Ga) 2.39 -5.26 5.14 4.72 5.42 0.92", "O 82 (In3Zn) 2.47 -1.96 1.68 1.66 1.69 0.66", "Zn 48 (4 O) 2.53 -32.6 -40.6 -40.8 -42.7 0.48", "O 132 (In3Zn) 2.58 2.23 -2.24 -2.15 -2.28 0.33", "O 148 (Ga2Zn) 2.68 5.68 5.83 5.44 6.00 0.74", "In 7 (6 O) 2.77 86 128 127 134 0.93", "O 164 (In2Ga) 2.77 6.14 6.35 6.04 6.52 0.41", "O 147 (In2Ga) 2.78 -3.36 5.09 4.82 5.29 0.68", "Ga 35 (4 O) 2.83 -20.7 14.5 14.5 15.1 0.81", "Zn 49 (4 O) 3.22 6.6 -5.4 -5.4 -5.5 0.05", "O 95 (InZn2) 3.44 3.92 4.54 4.18 4.76 0.34", "In 10 (6 O) 3.63 89 -105 -104 -109 0.73", "O 145 (In2Zn2) 3.68 2.60 2.27 2.10 2.40 0.04", "O 75 (In3Zn) 3.80 2.67 2.97 2.85 3.02 0.65", "O 162 (GaZn2) 3.87 5.87 4.82 4.67 4.94 0.80", "Zn 65 (3 O, was 4 O) 3.98 32.1 45.9 46.8 46.3 0.14"]}, "run_times": ["r²SCAN ground state, with core levels and field gradients, in VASP, 2 runs (168 to 169 atoms): 508 to 750 s each on 16 vCPUs (AMD EPYC, Intel Xeon).", "LAK ground state, with core levels and field gradients, in VASP (169 atoms): 668 s on 16 vCPUs (AMD EPYC).", "HSE06 ground state, with core levels and field gradients, in VASP (169 atoms): 3,550 s on 16 vCPUs (AMD EPYC)."]}